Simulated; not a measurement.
{"formula": "BaNiCuGe2", "space_group": "I-4m2", "property": "optical response and colour of a metal", "method": {"name": "r²SCAN", "program": "dft", "known_error": "In our tests on 21 metals, its reflectance near 633 nm missed the measured one by 4 percentage points in the median, but by 19 to 28 in copper, TiN and AuAl₂, and in an earlier test by 38 in VN."}, "notes": ["The spectrum is that of independent particles, without local fields or spin–orbit coupling. The free electrons' damping isn't calculated, but taken as 0.1 eV. The transitions between bands are smeared by 0.1 eV, and their lifetimes, which would smooth peaks and dips, are left out.", "A reflectance is a flat surface's at normal incidence, and the colour is that of its mirror reflection in daylight. They and ε are means over polarisations. The film is free-standing and has that mean ε, and the sunlight is AM1.5G. The sphere is far smaller than the wavelength, and a value for a range is a mean over photon energy. The dip is the lowest clear local minimum from 390 to 750 nm, and its place is only rough.", "r²SCAN puts the filled d bands of Cu too high, so any transitions from them begin too low, in a true metal by some tenths of an eV.", "The lowest plasmon is taken as the first energy at which ε₁ rises through zero with an ε₂ under 2, or under 5 if that zero is sharp. The strongest peak of energy loss can lie far higher. Over 8 eV ε₁ often grazes zero, so the plasmon can be many eV wide, and another zero could have counted. Its energy hasn't been tested against measurement."], "structure": {"cell": {"a": 4.223, "c": 11.564}, "sites": [["Ba", "2a", 0, 0, 0], ["Ni", "2c", 0, 0.5, 0.25], ["Cu", "2d", 0, 0.5, 0.75], ["Ge", "4e", 0, 0, 0.345]], "relaxed_in": "r²SCAN", "starting_structure": "a calculated one from the Alexandria database"}, "values": {"unscreened_plasma_energy_of_free_electrons_eV": 4.63, "least_unscreened_plasma_energy_over_polarisations_eV": 3.28, "polarisation_of_plasmon_and_onset": "across c", "lowest_plasmon_eV": 12.19, "interband_onset_eV": null, "reflectance_percent": {"450 nm": 42, "550 nm": 42, "633 nm": 53, "650 nm": 54}, "permittivity_at_633_nm": {"ε1": -3.6, "ε2": 11}, "dip_in_reflectance": {"wavelength_nm": 510, "reflectance_percent": 38}, "interband_ε2": {"0.5 eV": 12, "0.75 eV": 16, "1 eV": 20, "1.25 eV": 26, "1.5 eV": 23, "2 eV": 10, "3 eV": 8.3, "5 eV": 7.4}, "plasmonic_quality_−ε1/ε2_at_633_nm": 0.34, "colour_CIELAB": {"L*": 72, "a*": 9, "b*": 4, "C*": 10}, "sunlight_absorbed_by_an_opaque_piece_percent": 44, "daylight_through_a_10_nm_film_percent": 43, "width_of_hyperbolic_range_eV": 0.0, "absorption_of_a_small_sphere_in_water_um2_per_um3": {"400 to 700 nm": 25, "700 to 1350 nm": 6.7}, "mean_interband_ε2_from_800_to_2500_nm": 20}, "ground_state": {"method": "r²SCAN", "program": "dft", "energy_above_hull_meV_per_atom": 62, "magnetic_order": "none"}, "notes_on_the_results": {"notes": ["The free electrons' plasma energy is 4.63 eV (5.2 across c and 3.3 along c). The plasmon is given for light polarised across c, where the crystal conducts best. That polarisation's ε₁ first rises through zero at 2.37 eV, but with an ε₂ of 9.3 that is too damped to count as a plasmon. The lowest zero that is sharp, or has little loss, is the plasmon at 12.19 eV.", "Up to 8 eV, the mean ε₂ of the transitions between bands has local peaks of 29 at 1.4 eV and 8.1 at 4.7 eV. For light polarised across c, the ε₂ of the transitions between bands is already over 1 at 0.3 eV, the lowest energy that is looked at, so no onset is given. A clear window, in which it stays under 1 just above the plasmon, is looked for only where the plasmon lies under 5 eV.", "At 633 nm, depending on the polarisation, it reflects 51% across c and 57% along c, a contrast of 6 points.", "The absorption of a small sphere of it in water has no strong, clear peak between 0.5 and 5 eV, but rises to 63 μm² per μm³ by 5 eV. The sphere's plasmon needs ε₁ near −3.5 and a small ε₂.", "From 0.56 eV to 1.29 eV, ε₁ is negative for one polarisation and positive for another, and that is the widest of several such stretches. But to count as hyperbolic it has to be larger in size than ε₂ in both, and no such range is 0.05 eV wide. Within that stretch it comes nearest at 0.72 eV, where ε is −34 + 18i across c and 14 + 27i along c."]}, "run_times": {"this_property": ["r²SCAN single point with independent-particle optics (5 atoms, 576 k-points, 80 bands, k·p interpolation between the k-points): 48 s on 4 vCPUs (AMD EPYC)."]}}